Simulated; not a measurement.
{"film": "amorphous In–Ga oxide (In:Ga = 2:1)", "defect": "an oxygen vacancy", "method": "Plane-wave PAW DFT in VASP 6.6.1, with the potentials In_d, Ga_d_GW, Zn, O and H, at 450 eV, in a periodic amorphous cell of about 72 metal atoms, made self-consistent at the one k-point (¼, ¼, ¼). Each run begins with a rough one in PBEsol, which in a charged cell gives a BRMIX warning, as it starts from neutral atoms. Every run is a single point at a structure that r²SCAN relaxed in our DFT code, in a cell that a learned potential had quenched. A defect's structure is a minimum from a search about one site. It needn't be the lowest there, nor its charge the stable one. The cell has one defect for about 100 O, and a uniform background cancels any charge. Its O are matched to the perfect film's by the least movement, which also names any vacant site, and a distance from the defect is from the nearest of that site and its H. The O K edge is the absorption of X-rays by one O's 1s electron, in the dipole approximation, as the mean of three polarisations. The cell is made self-consistent, without spin, with a whole 1s electron or half of one taken from that O and from the cell, in the meta-GGA r²SCAN or LAK. With that density held, the empty levels are found at four special k-points. A line's energy is its level, plus the cost in total energy of the whole hole in the same functional, plus one constant for each method, which puts crystalline ZnO's highest peak at 537.6 eV, the median of seven published spectra, which span 1.1 eV. Lines are Gaussians, 1 eV wide at half height, and there are no vibrations or excitations of a second electron. Everything is for 528 to 548 eV. The edge is where the cross-section first reaches 0.25 Mb, the mean energy is weighted by it, and a peak is a maximum that stands out by 3% of the highest. An initial-state shift is the depth of r²SCAN's 1s level with no hole, less the mean in the perfect cell. For that, the levels of the half of the atoms that lie furthest from the defect are aligned with the perfect cell's. The O is the hydroxyl's, or at a vacancy the one within 4 Å whose level the vacancy changes most, up or down. It's compared with the O at the same site of the perfect film. A film's spectrum would be the mean over all its O. In, Ga and Zn count as bonded to O within 2.65, 2.35 and 2.5 Å, and to H within 2.45, 2.2 and 2.25, and H to O within 1.3.", "film's_making": "The film is modelled by 8 cubic, periodic and stoichiometric cells of 180 atoms, with no surface and no hydrogen of their own. A learned potential cooled each from a melt, at 10 K/ps from 1,900 to 700 K, at no pressure. r²SCAN relaxed the cells to zero pressure, though a cube keeps a shear stress of about 1 GPa, and aged them: it put a vacancy (neutral, and +2) or a proton at each O, or a hydride beside each metal atom, relaxed, undid that and relaxed again, and kept any form that was over 0.04 eV lower with no O–O or metal–metal bond. A wider search can still find lower ones. A sputtered or ALD film isn't made so, and its structure may differ.", "known_errors": "At three sites in r²SCAN with a whole hole, a 3×3×3 mesh in place of the four k-points changed the cross-section by 1% on average, and moved the edge and peaks by at most 0.1 eV, though a faint peak can come or go. No larger cell was tried, and no second code has repeated a spectrum.", "lab_check": "Six measured peaks of crystalline β-Ga₂O₃, In₂O₃ and Mg(OH)₂ were compared with our nearest ones. On the scale that we had fixed beforehand, from the highest peaks of ZnO and MgO, r²SCAN's with a whole hole were 1.0 eV off on average, or 30% of the peaks' spacing, which misses our bar of 15%. That matched different peaks of MgO, so after seeing the spectra we set the scale here on ZnO alone. On it the miss is 0.5 eV (15%) with a whole hole in either functional, which is no fresh test. Half a hole does as well on the oxides, but gives no separate first peak in the hydroxide. The heights weren't checked, and we found no measured spectrum of a film like these or of a defect.", "series": "O K edges: oxygen vacancies in amorphous In–Ga oxide (In:Ga = 2:1)", "cell": {"name": "cell 3, site 124", "atoms_with_no_defect": "In48 Ga24 O108", "side_Å": 13.19, "film's_density_g/cm³": 6.44}, "charge": "0", "metals_about_the_vacant_site_in_the_perfect_film": "In2Ga", "atoms_within_4_Å_of_the_defect_or_described_below,_by_their_numbers_in_this_cell,_xyz_in_Å": "the vacant site: 0.00 0.00 0.00; In 29: -1.05 1.37 0.04; Ga 49: 0.24 -0.66 1.77; In 24: 2.26 0.73 -0.20; O 162: 0.90 2.33 -0.65; O 100: 0.64 -2.38 0.85; O 111: 2.16 -0.13 1.63; O 172: -0.93 -2.16 -1.55; O 106: -1.56 -1.51 2.01; O 164: -0.17 0.90 2.87; O 88: -2.31 0.95 -1.75; O 77: 2.76 -1.13 -1.15; In 11: -1.39 -3.06 0.38; In 3: -1.60 -0.69 -2.90; Ga 51: 2.35 -2.64 -0.14; O 136: -3.00 1.29 1.48; O 159: 0.15 0.33 -3.63; In 38: 0.77 2.12 -2.87; O 119: -1.66 3.38 0.34; O 167: 0.69 -1.54 3.48; O 147: 2.81 1.45 -2.26; In 34: -3.48 -0.78 1.59", "about_this_form": ["In r²SCAN this form's highest filled level lies over the conduction edge or within 0.3 eV of it, so in a larger cell the band may take its electrons."], "O": "atom 111", "is": "the most changed O within 4 Å", "neighbours_(and_how_many_O_each_metal_has)": "Ga at 2.00 Å (5 O), In at 2.03 Å (5 O), In at 2.22 Å (6 O)", "from_the_defect_Å": 2.71, "in_the_perfect_film": "Ga at 2.03 Å (6 O), In at 2.06 Å (6 O), In at 2.14 Å (6 O), In at 2.65 Å (6 O)", "moved_from_there_Å": 0.08, "initial-state_shift_in_r²SCAN_eV": -0.33, "of_which_the_change_from_the_perfect_film_eV": 0.42, "absorption_in_the_perfect_film": {"cross-section_in_Mb_at_every_0.5_eV_from_528_eV": {"r²SCAN, whole hole": "0.00 0.00 0.00 0.01 0.02 0.06 0.14 0.26 0.40 0.57 0.71 0.69 0.57 0.60 0.75 0.79 0.72 0.67 0.85 1.00 0.92 0.87 0.82 0.74 0.72 0.67 0.61 0.49 0.36 0.32 0.29 0.25 0.24 0.23 0.24 0.25 0.26 0.26 0.28 0.30 0.33", "r²SCAN, half a hole": "0.00 0.00 0.01 0.02 0.05 0.10 0.18 0.26 0.37 0.60 0.82 0.72 0.51 0.52 0.70 0.83 0.75 0.77 0.97 1.05 1.05 1.07 1.01 0.99 0.99 0.98 0.88 0.67 0.53 0.44 0.36 0.32 0.30 0.29 0.29 0.29 0.29 0.31 0.32 0.33 0.37", "LAK, whole hole": "0.00 0.00 0.00 0.01 0.03 0.07 0.14 0.26 0.39 0.54 0.68 0.67 0.56 0.58 0.75 0.81 0.71 0.65 0.82 0.97 0.88 0.82 0.78 0.71 0.69 0.65 0.59 0.48 0.37 0.33 0.30 0.26 0.24 0.23 0.24 0.25 0.25 0.26 0.28 0.30 0.32"}, "peaks_in_eV_(and_Mb)": {"r²SCAN, whole hole": "533.2 (0.72), 535.4 (0.80), 537.5 (1.00)", "r²SCAN, half a hole": "533.1 (0.83), 535.5 (0.83), 538.4 (1.07)", "LAK, whole hole": "533.2 (0.70), 535.4 (0.81), 537.5 (0.97)"}, "edge_eV": {"r²SCAN, whole hole": 531.47, "r²SCAN, half a hole": 531.44, "LAK, whole hole": 531.46}, "mean_energy_eV": {"r²SCAN, whole hole": 538.27, "r²SCAN, half a hole": 538.54, "LAK, whole hole": 538.27}}, "absorption_with_the_defect": {"cross-section_in_Mb_at_every_0.5_eV_from_528_eV": {"r²SCAN, whole hole": "0.00 0.00 0.00 0.01 0.03 0.11 0.27 0.46 0.56 0.66 0.74 0.75 0.64 0.47 0.38 0.44 0.58 0.66 0.79 0.95 0.94 0.86 0.81 0.73 0.67 0.63 0.59 0.52 0.40 0.32 0.27 0.24 0.24 0.27 0.29 0.29 0.28 0.26 0.26 0.29 0.33", "r²SCAN, half a hole": "0.00 0.00 0.01 0.04 0.09 0.18 0.34 0.50 0.66 0.78 0.82 0.79 0.64 0.48 0.45 0.55 0.61 0.70 0.89 1.01 1.03 1.03 0.97 0.92 0.90 0.88 0.81 0.65 0.52 0.42 0.34 0.30 0.31 0.33 0.33 0.32 0.29 0.28 0.30 0.33 0.37", "LAK, whole hole": "0.00 0.00 0.00 0.01 0.04 0.12 0.29 0.45 0.52 0.62 0.72 0.73 0.62 0.45 0.38 0.46 0.57 0.64 0.78 0.93 0.90 0.82 0.77 0.69 0.63 0.59 0.55 0.49 0.40 0.33 0.28 0.25 0.24 0.27 0.29 0.29 0.28 0.26 0.26 0.29 0.33"}, "peaks_in_eV_(and_Mb)": {"r²SCAN, whole hole": "533.3 (0.76), 537.7 (0.97), 545.3 (0.29)", "r²SCAN, half a hole": "533.1 (0.83), 538.3 (1.04), 544.7 (0.33)", "LAK, whole hole": "533.3 (0.74), 537.6 (0.95), 545.3 (0.29)"}, "edge_eV": {"r²SCAN, whole hole": 530.94, "r²SCAN, half a hole": 530.72, "LAK, whole hole": 530.89}, "mean_energy_eV": {"r²SCAN, whole hole": 538.19, "r²SCAN, half a hole": 538.26, "LAK, whole hole": 538.2}}, "change_from_the_perfect_film_eV": {"edge": {"r²SCAN, whole hole": -0.53, "r²SCAN, half a hole": -0.72, "LAK, whole hole": -0.57}, "mean energy": {"r²SCAN, whole hole": -0.08, "r²SCAN, half a hole": -0.28, "LAK, whole hole": -0.08}}, "run_times": ["r²SCAN ground state, with core levels and field gradients, in VASP, 2 runs (179 to 180 atoms): 704 to 1,109 s each on 16 vCPUs (AMD EPYC).", "r²SCAN single point with a core hole, and its absorption at that density, in VASP, 2 runs (179 to 180 atoms): 2,978 to 3,589 s each on 16 vCPUs (AMD EPYC, Intel Xeon).", "r²SCAN single point with half a core hole, and its absorption at that density, in VASP, 2 runs (179 to 180 atoms): 2,744 to 2,984 s each on 16 vCPUs (AMD EPYC, Intel Xeon).", "LAK single point with a core hole, and its absorption at that density, in VASP, 2 runs (179 to 180 atoms): 4,115 to 4,287 s each on 16 vCPUs (AMD EPYC, Intel Xeon).", "LAK ground state, with core levels and field gradients, in VASP, 2 runs (179 to 180 atoms): 657 to 1,171 s each on 16 vCPUs (AMD EPYC)."]}